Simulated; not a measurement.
{"formula": "K2IrH6", "space_group": "Fm-3m", "property": "refractive index and optical absorption", "method": {"name": "r²SCAN by independent particles, moved to HSE06's gap, without excitons, local fields, phonons or spin–orbit coupling", "program": "dft", "known_error": "We have no test on magnets, and in our tests on 54 other crystals with direct gaps over 1.2 eV, it missed the refractive index measured below the gap by 3% on average."}, "notes": ["Spin–orbit coupling, which is left out, may change the gap and this spectrum.", "The onsets share the error of HSE06's gap. In our one test on a magnet of a 4d or 5d metal HSE06's gap was about 2 eV wider than the measured one, and in 44 magnetic insulators of 3d metals it missed by 0.7 eV on average.", "The remaining notes are on the crystal's structure and ground state.", "With spin–orbit coupling a gap in r²SCAN is usually too narrow, so it needn't be nearer the real one than the gap without.", "The magnetic orders were compared without spin–orbit coupling, which is strong on Ir, and can change which is lowest.", "r²SCAN can choose the wrong magnetic order, or give one to a crystal that really has none."], "caution": "Some of these results are doubtful; see the notes after them.", "values": {"refractive_index_at_long_wavelengths": 1.7, "electronic_permittivity": 2.88, "refractive_index_at_589_nm": 1.77, "abbe_number": null, "onset_of_direct_absorption_at_1_per_μm_eV": 2.5, "onset_above_band_gap_eV": 0.47, "onset_of_direct_absorption_at_10_per_μm_eV": 2.58, "direct_absorption_at_589_nm_per_μm": 0, "efficiency_of_an_ideal_solar_cell_0.5_μm_thick_by_direct_absorption_percent": 9.0}, "structure": {"cell": {"a": 8.185}, "sites": [["K", "8c", 0.25, 0.25, 0.25], ["Ir", "4a", 0, 0, 0], ["H", "24e", 0.2052, 0, 0]], "relaxed_in": "r²SCAN", "starting_structure": "a calculated one, made by putting other elements into a structure from the Materials Project or the Crystallography Open Database and relaxing it with the learned potential PET-OMat"}, "ground_state": {"method": "r²SCAN", "program": "dft", "energy_above_hull_meV_per_atom": 189, "magnetic_order": "ferromagnetic", "kind_of_order_is_decided_in_this_method": false}, "notes_on_the_results": {"notes": ["Every transition is moved up by 1.47 eV, which makes the least direct gap 2.23 eV, as in HSE06. The band gap in HSE06 is 2.03 eV, and without a phonon or the flip of a spin nothing is absorbed between the two.", "The transition across r²SCAN's least direct gap, at X, is forbidden or nearly so: its Kane energy 2|p|²/m is under 0.01 eV. No transition at that point up to 3.0 eV higher has a mean Kane energy of 1 eV.", "Some polarisation reaches 1 per μm at 2.40 eV, and at 2.50 eV all of them do, a spread of 0.10 eV. In between, the strongest absorption falls back to 0.72 per μm, at 2.46 eV.", "Up to 9 eV, the mean ε₂, smoothed by 0.1 eV, has peaks of 1.1 at 2.6 eV, 4.3 at 7.1 eV and 4.5 at 8.0 eV.", "The mean index rises by 0.3676 from 656 to 486 nm, for an Abbe number of 2.1, which doesn't count, since the crystal absorbs at or near those wavelengths.", "Sunlight (AM1.5G) offers 14.0 mA/cm² above the band gap of 2.03 eV, of which a film 500 nm thick on a mirror, with no reflection at its front, absorbs 5.8 by direct transitions. With only the radiative loss of a perfect absorber with that gap, a film's efficiency would be 9.0%. That is as uncertain as the absorption near the edge.", "The shift exceeds the gap that it corrects, so the strength of the absorption near the edge is uncertain. Where that absorption is strong, the index is uncertain too, even at long wavelengths. In a magnet one shift for all transitions is crude, and those within an ion's own shell, which colour many such crystals, are missing. Its magnetic order, with its orbitals, has less symmetry than the given structure, and so adds to any difference between polarisations. Domains, or warmth, would average that part out. If p, d or f levels of Ir form a band edge, spin–orbit coupling mixes them, which can brighten a weak or forbidden transition, though not one that parity forbids, and can shrink the spread between polarisations.", "The order of its spins splits polarisations that the given structure makes alike, so the spread of the onsets is unsure, and the birefringence may owe something to that order.", "The remaining notes are on the crystal's structure and ground state.", "The magnetic order is undecided, since the lowest states are too close to rank with confidence.", "The gap depends on the order: in r²SCAN and on the same k-points, another state, with opposed spins and no net moment, has a gap that is 0.09 eV wider.", "A distortion to a lower symmetry strains the crystal by up to 2.8% and shifts atoms by up to 0.06 Å, which is averaged out in the structure that is given.", "Without a U, the gap in r²SCAN of a compound with moments on an open d shell can be several times too narrow."]}, "run_times": {"this_property": ["HSE06 single point with band energies (9 atoms, 75 k-points, bands at 5 k-points, spin-polarised): 33 s on 16 vCPUs (Intel Xeon).", "r²SCAN single point with independent-particle optics (9 atoms, 7×7×7 k-mesh, 56 bands, k·p interpolation between the k-points, spin-polarised): 53 s on 4 vCPUs (Intel Xeon).", "r²SCAN single point with independent-particle optics (9 atoms, 7×7×7 k-mesh, 1 k-point for the optics, 18 empty bands, spin-polarised): 29 s on 4 vCPUs (Intel Xeon).", "Together these used 14 vCPU-minutes."]}}